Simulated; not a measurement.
{"material": "β-Al₀.₅Ga₁.₅O₃/β-Al₀.₇₅In₀.₅Ga₀.₇₅O₃ on β-Ga₂O₃(010)", "family": "junctions of β-Ga₂O₃'s alloys", "design": {"substrate": "beta-Ga2O3", "face": "010", "first": "beta-Al0.5Ga1.5O3", "second": "beta-Al0.75In0.5Ga0.75O3"}, "junction": "β-Al₀.₅Ga₁.₅O₃/β-Al₀.₇₅In₀.₅Ga₀.₇₅O₃ on β-Ga₂O₃(010)", "structure": "β-gallia", "substrate": "β-Ga₂O₃", "face": "(010)", "method": {"program": "dft", "version": "0.2.0 for most permittivities and relaxations of superlattices", "settings": "PAW at 520 eV. Each layer is relaxed in r²SCAN as a strained bulk crystal. Its band edges are those of a dielectric-dependent hybrid, which is PBE0 with its share of exact exchange set once to the inverse of the layer's electronic permittivity in r²SCAN. r²SCAN adds the shifts from a finer k-mesh and from spin–orbit coupling. The potentials at the atoms of an r²SCAN superlattice line up the two layers, whose middles are held while the interfaces relax, and the barriers are the mean of its two interfaces'."}, "check_against_measurements": {"summary": "The barrier for electrons was compared with 10 measured junctions of β-(Al,Ga)₂O₃ on β-Ga₂O₃ (Bhuiyan et al., 2020, 2021 and 2023; Wakabayashi et al., 2018), each a valence offset from photoemission plus measured gaps, with up to 52% Al, which was rounded to eighths. Its mean error was 0.07 eV in a value and 0.12 eV in a change between two junctions, but nine of the ten come from one laboratory and are uncertain by 0.15 to 0.2 eV, and four are on (100), which isn't offered here since its calculated value depends by up to 0.2 eV on where the alloy's cell is cut. The barrier for holes, on which the type of alignment rests, failed its check, and the face's effect, alloys with In or more Al, other substrates and the gaps are unchecked.", "properties": {"barrier for electrons": {"bar": "met", "least_change_taken_as_resolved": "0.2 eV"}}, "failed": {"barrier for holes": "an error in a change of 0.133 eV, against a bar of 0.06 and 0.125 for predicting no change"}}, "warnings": "An alloy is one small ordered cell, the interfaces are undoped, and the atoms don't vibrate. Whether a layer could be grown, or would relax its strain, separate or take another structure, is untested.", "definitions": "The barrier for electrons is the second layer's conduction edge less the first's, and that for holes is the first's valence edge less the second's. Of the four methods, the last is the result, and the only one that the check against measurements speaks of. The substrate only sets the lattice in the plane. Strain is positive under tension, against a lattice that in an alloy is interpolated linearly between calculated ones.", "barriers_from_the_first_layer_into_the_second_eV": {"r²SCAN": {"electrons": -0.458, "holes": 0.015}, "HSE06": {"electrons": -0.507, "holes": 0.003}, "dielectric-dependent hybrid": {"electrons": -0.506, "holes": 0.025}, "that hybrid with spin–orbit coupling": {"electrons": -0.506, "holes": 0.025}}, "calculated_alignment": "between straddling and staggered, as one barrier is under 0.1 eV", "layers": [{"material": "β-Al₀.₅Ga₁.₅O₃", "is_an_ordered_model_of_an_alloy": true, "strains_along_the_cell_vectors_in_the_plane_percent": [0.83, 0.92], "principal_strains_in_the_plane_percent": [0.82, 0.96], "strain_along_the_growth_percent": -0.83, "mean_bonds_A": {"Al–O": 1.945, "Ga–O": 1.995, "Ga–O in tetrahedra": 1.848}, "electronic_permittivity_r2scan": 3.57, "share_of_exact_exchange": 0.28, "orbitals_of_the_edges_r2scan": {"valence": {"O 2p": 0.983, "Ga 4p": 0.006, "Ga 3d": 0.006}, "conduction": {"O 2s": 0.303, "O 2p": 0.046, "Al 3s": 0.075, "Ga 4s": 0.559, "Ga 4p": 0.016}}, "gap_eV": {"r²SCAN": 3.278, "HSE06": 4.406, "dielectric-dependent hybrid": 5.439, "that hybrid with spin–orbit coupling": 5.44}, "structure_before_relaxing_A": {"symbols": ["O", "O", "O", "O", "O", "O", "O", "O", "O", "O", "O", "O", "Al", "Al", "Ga", "Ga", "Ga", "Ga", "Ga", "Ga"], "cell": [[5.809, 0.0, 0.0], [-2.925066, 11.899769, 0.0], [0.0, 0.0, 2.991042]], "positions": [[0.156354, 1.963462, 0.0], [2.764431, 2.05866, 0.0], [0.04208, 5.902285, 0.0], [2.841854, 5.997484, 0.0], [0.119503, 9.841109, 0.0], [2.72758, 9.936307, 0.0], [4.304387, 0.047599, 1.495521], [1.582036, 3.891225, 1.495521], [4.190113, 3.986423, 1.495521], [-1.306179, 7.913346, 1.495521], [1.301898, 8.008545, 1.495521], [-1.420453, 11.85217, 1.495521], [2.990452, 4.045922, 0.0], [-0.106518, 7.853848, 0.0], [1.356015, 1.903963, 1.495521], [1.527919, 9.995806, 1.495521], [4.354899, 1.070979, 0.0], [-1.470965, 10.82879, 0.0], [-0.008432, 4.878905, 1.495521], [2.892366, 7.020864, 1.495521]]}, "structure_after_relaxing_A": {"symbols": ["O", "O", "O", "O", "O", "O", "O", "O", "O", "O", "O", "O", "Al", "Al", "Ga", "Ga", "Ga", "Ga", "Ga", "Ga"], "cell": [[5.809, 0.0, 0.0], [-2.925066, 11.899769, 0.0], [0.0, 0.0, 2.982012]], "positions": [[0.155898, 1.981749, 0.0], [2.794061, 2.137197, 0.0], [0.035914, 5.950538, 0.0], [2.84802, 5.949231, 0.0], [0.089873, 9.762572, 0.0], [2.728036, 9.91802, 0.0], [4.297626, 0.031885, 1.491006], [1.61184, 3.928555, 1.491006], [4.146273, 4.044425, 1.491006], [-1.262339, 7.855344, 1.491006], [1.272094, 7.971214, 1.491006], [-1.413692, 11.867884, 1.491006], [2.977465, 4.0897, 0.0], [-0.093531, 7.810069, 0.0], [1.386395, 1.920402, 1.491006], [1.497539, 9.979367, 1.491006], [4.353545, 1.100213, 0.0], [-1.469611, 10.799557, 0.0], [-0.017654, 4.879998, 1.491006], [2.901588, 7.019771, 1.491006]]}}, {"material": "β-Al₀.₇₅In₀.₅Ga₀.₇₅O₃", "is_an_ordered_model_of_an_alloy": true, "strains_along_the_cell_vectors_in_the_plane_percent": [-0.58, -1.57], "principal_strains_in_the_plane_percent": [-2.19, -0.32], "strain_along_the_growth_percent": 1.06, "mean_bonds_A": {"In–O": 2.129, "Al–O": 1.969, "Al–O in tetrahedra": 1.795, "Ga–O in tetrahedra": 1.834}, "electronic_permittivity_r2scan": 3.53, "share_of_exact_exchange": 0.284, "orbitals_of_the_edges_r2scan": {"valence": {"O 2p": 0.988, "Ga 3d": 0.006}, "conduction": {"O 2s": 0.274, "O 2p": 0.111, "In 5s": 0.217, "In 5p": 0.017, "Al 3s": 0.091, "Al 3p": 0.006, "Ga 4s": 0.274, "Ga 4p": 0.01}}, "gap_eV": {"r²SCAN": 2.834, "HSE06": 3.902, "dielectric-dependent hybrid": 4.958, "that hybrid with spin–orbit coupling": 4.96}, "structure_before_relaxing_A": {"symbols": ["O", "O", "O", "O", "O", "O", "O", "O", "O", "O", "O", "O", "In", "In", "Al", "Al", "Al", "Ga", "Ga", "Ga"], "cell": [[5.809, 0.0, 0.0], [-2.925066, 11.899769, 0.0], [0.0, 0.0, 3.107559]], "positions": [[0.156354, 1.963462, 0.0], [2.764431, 2.05866, 0.0], [0.04208, 5.902285, 0.0], [2.841854, 5.997484, 0.0], [0.119503, 9.841109, 0.0], [2.72758, 9.936307, 0.0], [4.304387, 0.047599, 1.553779], [1.582036, 3.891225, 1.553779], [4.190113, 3.986423, 1.553779], [-1.306179, 7.913346, 1.553779], [1.301898, 8.008545, 1.553779], [-1.420453, 11.85217, 1.553779], [2.990452, 4.045922, 0.0], [-0.106518, 7.853848, 0.0], [1.356015, 1.903963, 1.553779], [1.527919, 9.995806, 1.553779], [4.354899, 1.070979, 0.0], [-1.470965, 10.82879, 0.0], [-0.008432, 4.878905, 1.553779], [2.892366, 7.020864, 1.553779]]}, "structure_after_relaxing_A": {"symbols": ["O", "O", "O", "O", "O", "O", "O", "O", "O", "O", "O", "O", "In", "In", "Al", "Al", "Al", "Ga", "Ga", "Ga"], "cell": [[5.809, 0.0, 0.0], [-2.925066, 11.899769, 0.0], [0.0, 0.0, 3.116755]], "positions": [[0.145768, 1.763473, 0.0], [2.730091, 1.828496, 0.0], [0.08086, 5.777494, -0.0], [2.831987, 6.11677, 0.0], [0.20731, 10.056605, -0.0], [2.676841, 10.110533, 0.0], [4.335974, 0.114774, 1.558378], [1.464657, 3.661762, 1.558378], [4.296763, 3.858793, 1.558378], [-1.407776, 8.064167, 1.558378], [1.417323, 8.223108, 1.558378], [-1.449394, 11.843774, 1.558378], [2.943137, 3.968945, 0.0], [-0.047449, 7.909539, -0.0], [1.278497, 1.741991, 1.558378], [1.56791, 10.180794, 1.558378], [4.339036, 0.994394, 0.0], [-1.466101, 10.881719, -0.0], [0.01287, 4.787979, 1.558378], [2.881037, 7.112582, 1.558378]]}}], "superlattice": {"thicknesses_A": {"β-Al₀.₅Ga₁.₅O₃": 10.4, "β-Al₀.₇₅In₀.₅Ga₀.₇₅O₃": 10.9}, "atoms_held": [2, 5, 9, 12, 16, 19, 22, 25, 29, 32, 36, 39, 44, 47, 50, 53, 58, 61, 64, 67, 71, 74, 78, 81, 85, 88, 93, 96, 100, 103, 107, 110, 113, 116, 121, 124, 127, 130, 135, 138], "structure_before_relaxing_A": {"symbols": ["O", "O", "O", "O", "O", "O", "O", "O", "O", "O", "O", "O", "O", "O", "O", "O", "O", "O", "O", "O", "O", "O", "O", "O", "O", "O", "O", "O", "O", "O", "O", "O", "O", "O", "O", "O", "O", "O", "O", "O", "O", "O", "Al", "Al", "Al", "Al", "Al", "Al", "Al", "Ga", "Ga", "Ga", "Ga", "Ga", "Ga", "Ga", "Ga", "Ga", "Ga", "Ga", "Ga", "Ga", "Ga", "Ga", "Ga", "Ga", "Ga", "Ga", "Ga", "Ga", "O", "O", "O", "O", "O", "O", "O", "O", "O", "O", "O", "O", "O", "O", "O", "O", "O", "O", "O", "O", "O", "O", "O", "O", "O", "O", "O", "O", "O", "O", "O", "O", "O", "O", "O", "O", "O", "O", "O", "O", "O", "O", "In", "In", "In", "In", "In", "In", "In", "Al", "Al", "Al", "Al", "Al", "Al", "Al", "Al", "Al", "Al", "Ga", "Ga", "Ga", "Ga", "Ga", "Ga", "Ga", "Ga", "Ga", "Ga", "Ga"], "cell": [[5.809, 0.0, 0.0], [-2.925066, 11.899769, 0.0], [0.0, 0.0, 21.345684]], "positions": [[0.155898, 1.981749, 0.0], [0.155898, 1.981749, 2.982012], [0.155898, 1.981749, 5.964024], [0.155898, 1.981749, 8.946036], [2.794061, 2.137197, 2.982012], [2.794061, 2.137197, 5.964024], [2.794061, 2.137197, 8.946036], [0.035914, 5.950538, 0.0], [0.035914, 5.950538, 2.982012], [0.035914, 5.950538, 5.964024], [0.035914, 5.950538, 8.946036], [2.84802, 5.949231, 2.982012], [2.84802, 5.949231, 5.964024], [2.84802, 5.949231, 8.946036], [0.089873, 9.762572, 0.0], [0.089873, 9.762572, 2.982012], [0.089873, 9.762572, 5.964024], [0.089873, 9.762572, 8.946036], [2.728036, 9.91802, 2.982012], [2.728036, 9.91802, 5.964024], [2.728036, 9.91802, 8.946036], [4.297626, 0.031885, 1.491006], [4.297626, 0.031885, 4.473018], [4.297626, 0.031885, 7.45503], [1.61184, 3.928555, 1.491006], [1.61184, 3.928555, 4.473018], [1.61184, 3.928555, 7.45503], [1.61184, 3.928555, 10.437042], [4.146273, 4.044425, 1.491006], [4.146273, 4.044425, 4.473018], [4.146273, 4.044425, 7.45503], [-1.262339, 7.855344, 1.491006], [-1.262339, 7.855344, 4.473018], [-1.262339, 7.855344, 7.45503], [-1.262339, 7.855344, 10.437042], [1.272094, 7.971214, 1.491006], [1.272094, 7.971214, 4.473018], [1.272094, 7.971214, 7.45503], [-1.413692, 11.867884, 1.491006], [-1.413692, 11.867884, 4.473018], [-1.413692, 11.867884, 7.45503], [-1.413692, 11.867884, 10.437042], [2.977465, 4.0897, 0.0], [2.977465, 4.0897, 2.982012], [2.977465, 4.0897, 5.964024], [2.977465, 4.0897, 8.946036], [-0.093531, 7.810069, 2.982012], [-0.093531, 7.810069, 5.964024], [-0.093531, 7.810069, 8.946036], [1.386395, 1.920402, 1.491006], [1.386395, 1.920402, 4.473018], [1.386395, 1.920402, 7.45503], [1.497539, 9.979367, 1.491006], [1.497539, 9.979367, 4.473018], [1.497539, 9.979367, 7.45503], [1.497539, 9.979367, 10.437042], [4.353545, 1.100213, 0.0], [4.353545, 1.100213, 2.982012], [4.353545, 1.100213, 5.964024], [4.353545, 1.100213, 8.946036], [-1.469611, 10.799557, 2.982012], [-1.469611, 10.799557, 5.964024], [-1.469611, 10.799557, 8.946036], [-0.017654, 4.879998, 1.491006], [-0.017654, 4.879998, 4.473018], [-0.017654, 4.879998, 7.45503], [2.901588, 7.019771, 1.491006], [2.901588, 7.019771, 4.473018], [2.901588, 7.019771, 7.45503], [2.901588, 7.019771, 10.437042], [0.145768, 1.763473, 11.995419], [0.145768, 1.763473, 15.112174], [0.145768, 1.763473, 18.228929], [2.730091, 1.828496, 11.995419], [2.730091, 1.828496, 15.112174], [2.730091, 1.828496, 18.228929], [2.730091, 1.828496, -0.0], [0.08086, 5.777494, 11.995419], [0.08086, 5.777494, 15.112174], [0.08086, 5.777494, 18.228929], [2.831987, 6.11677, 11.995419], [2.831987, 6.11677, 15.112174], [2.831987, 6.11677, 18.228929], [2.831987, 6.11677, -0.0], [0.20731, 10.056605, 11.995419], [0.20731, 10.056605, 15.112174], [0.20731, 10.056605, 18.228929], [2.676841, 10.110533, 11.995419], [2.676841, 10.110533, 15.112174], [2.676841, 10.110533, 18.228929], [2.676841, 10.110533, -0.0], [4.335974, 0.114774, 10.437042], [4.335974, 0.114774, 13.553797], [4.335974, 0.114774, 16.670552], [4.335974, 0.114774, 19.787307], [1.464657, 3.661762, 13.553797], [1.464657, 3.661762, 16.670552], [1.464657, 3.661762, 19.787307], [4.296763, 3.858793, 10.437042], [4.296763, 3.858793, 13.553797], [4.296763, 3.858793, 16.670552], [4.296763, 3.858793, 19.787307], [-1.407776, 8.064167, 13.553797], [-1.407776, 8.064167, 16.670552], [-1.407776, 8.064167, 19.787307], [1.417323, 8.223108, 10.437042], [1.417323, 8.223108, 13.553797], [1.417323, 8.223108, 16.670552], [1.417323, 8.223108, 19.787307], [-1.449394, 11.843774, 13.553797], [-1.449394, 11.843774, 16.670552], [-1.449394, 11.843774, 19.787307], [2.943137, 3.968945, 11.995419], [2.943137, 3.968945, 15.112174], [2.943137, 3.968945, 18.228929], [-0.047449, 7.909539, 11.995419], [-0.047449, 7.909539, 15.112174], [-0.047449, 7.909539, 18.228929], [-0.047449, 7.909539, -0.0], [1.278497, 1.741991, 10.437042], [1.278497, 1.741991, 13.553797], [1.278497, 1.741991, 16.670552], [1.278497, 1.741991, 19.787307], [1.56791, 10.180794, 13.553797], [1.56791, 10.180794, 16.670552], [1.56791, 10.180794, 19.787307], [4.339036, 0.994394, 11.995419], [4.339036, 0.994394, 15.112174], [4.339036, 0.994394, 18.228929], [-1.466101, 10.881719, 11.995419], [-1.466101, 10.881719, 15.112174], [-1.466101, 10.881719, 18.228929], [-1.466101, 10.881719, -0.0], [0.01287, 4.787979, 10.437042], [0.01287, 4.787979, 13.553797], [0.01287, 4.787979, 16.670552], [0.01287, 4.787979, 19.787307], [2.881037, 7.112582, 13.553797], [2.881037, 7.112582, 16.670552], [2.881037, 7.112582, 19.787307]]}, "structure_after_relaxing_A": {"symbols": ["O", "O", "O", "O", "O", "O", "O", "O", "O", "O", "O", "O", "O", "O", "O", "O", "O", "O", "O", "O", "O", "O", "O", "O", "O", "O", "O", "O", "O", "O", "O", "O", "O", "O", "O", "O", "O", "O", "O", "O", "O", "O", "Al", "Al", "Al", "Al", "Al", "Al", "Al", "Ga", "Ga", "Ga", "Ga", "Ga", "Ga", "Ga", "Ga", "Ga", "Ga", "Ga", "Ga", "Ga", "Ga", "Ga", "Ga", "Ga", "Ga", "Ga", "Ga", "Ga", "O", "O", "O", "O", "O", "O", "O", "O", "O", "O", "O", "O", "O", "O", "O", "O", "O", "O", "O", "O", "O", "O", "O", "O", "O", "O", "O", "O", "O", "O", "O", "O", "O", "O", "O", "O", "O", "O", "O", "O", "O", "O", "In", "In", "In", "In", "In", "In", "In", "Al", "Al", "Al", "Al", "Al", "Al", "Al", "Al", "Al", "Al", "Ga", "Ga", "Ga", "Ga", "Ga", "Ga", "Ga", "Ga", "Ga", "Ga", "Ga"], "cell": [[5.809, 0.0, 0.0], [-2.925066, 11.899769, 0.0], [0.0, 0.0, 21.345684]], "positions": [[0.193794, 1.890149, -0.126568], [0.160757, 1.986343, 2.956332], [0.155898, 1.981749, 5.964024], [0.205458, 1.897563, 9.031589], [2.788195, 2.121949, 2.985681], [2.794061, 2.137197, 5.964024], [2.775489, 2.086668, 8.974964], [0.056412, 5.780479, -0.044545], [0.03383, 5.936355, 2.959281], [0.035914, 5.950538, 5.964024], [0.05895, 5.975335, 8.952028], [2.817354, 5.901809, 3.004998], [2.84802, 5.949231, 5.964024], [2.824825, 5.907676, 8.951156], [0.179627, 9.996019, -0.111306], [0.101684, 9.781367, 2.974633], [0.089873, 9.762572, 5.964024], [0.104058, 9.808851, 8.940681], [2.721728, 9.979481, 2.972725], [2.728036, 9.91802, 5.964024], [2.723058, 9.994194, 8.977057], [4.319178, 0.081997, 1.446094], [4.297626, 0.031885, 4.473018], [4.308036, 0.059808, 7.479081], [1.604581, 3.879832, 1.473094], [1.61184, 3.928555, 4.473018], [1.604019, 3.913284, 7.452636], [1.54404, 3.783409, 10.346728], [4.11729, 4.008215, 1.512935], [4.146273, 4.044425, 4.473018], [4.152791, 4.035963, 7.423614], [-1.376754, 7.892199, 1.681205], [-1.262339, 7.855344, 4.473018], [-1.267591, 7.851154, 7.425133], [-1.333523, 7.931784, 10.247017], [1.338578, 8.025161, 1.606432], [1.272094, 7.971214, 4.473018], [1.279563, 7.982257, 7.445835], [-1.41256, 11.860319, 1.474556], [-1.413692, 11.867884, 4.473018], [-1.407577, 11.860126, 7.452671], [-1.415357, 11.881855, 10.470068], [2.94627, 4.00359, 0.041228], [2.96637, 4.048279, 3.007776], [2.977465, 4.0897, 5.964024], [2.961413, 4.023671, 8.875495], [-0.084622, 7.827288, 3.034347], [-0.093531, 7.810069, 5.964024], [-0.073116, 7.861305, 8.874055], [1.368193, 1.875679, 1.43368], [1.386395, 1.920402, 4.473018], [1.374572, 1.888149, 7.483457], [1.558344, 10.058625, 1.443772], [1.497539, 9.979367, 4.473018], [1.505783, 10.020633, 7.471095], [1.553308, 10.081629, 10.509139], [4.352511, 1.08199, -0.107152], [4.356539, 1.100143, 2.969582], [4.353545, 1.100213, 5.964024], [4.36299, 1.101753, 9.005343], [-1.4534, 10.805461, 2.975711], [-1.469611, 10.799557, 5.964024], [-1.454778, 10.828344, 8.970805], [-0.035211, 4.803485, 1.505038], [-0.017654, 4.879998, 4.473018], [-0.018866, 4.887644, 7.458854], [2.869531, 6.9542, 1.515786], [2.901588, 7.019771, 4.473018], [2.899698, 7.006767, 7.461953], [2.889835, 7.052641, 10.388461], [0.164062, 1.8236, 12.021446], [0.145768, 1.763473, 15.112174], [0.146899, 1.824022, 18.217932], [2.753738, 1.885895, 11.973477], [2.730091, 1.828496, 15.112174], [2.74242, 1.860994, 18.238218], [2.764104, 2.06631, -0.062862], [0.049777, 5.727525, 12.001407], [0.08086, 5.777494, 15.112174], [0.00754, 5.716268, 18.255262], [2.850688, 6.157751, 12.006469], [2.831987, 6.11677, 15.112174], [2.781696, 6.104082, 18.199063], [2.829484, 5.933358, -0.043729], [0.18239, 9.998831, 12.052765], [0.20731, 10.056605, 15.112174], [0.203959, 10.022123, 18.217013], [2.725085, 10.033268, 12.076409], [2.676841, 10.110533, 15.112174], [2.690812, 10.094624, 18.201576], [2.720184, 10.033763, -0.125876], [4.32675, 0.095244, 10.547085], [4.339414, 0.107918, 13.560306], [4.335974, 0.114774, 16.670552], [4.337174, 0.071282, 19.694673], [1.492663, 3.674826, 13.541448], [1.464657, 3.661762, 16.670552], [1.54122, 3.744307, 19.876548], [4.220316, 3.971375, 10.241181], [4.293797, 3.833831, 13.535404], [4.296763, 3.858793, 16.670552], [4.169028, 3.928819, 19.989079], [-1.396365, 8.053496, 13.540243], [-1.407776, 8.064167, 16.670552], [-1.45233, 7.996488, 19.784145], [1.330445, 8.058623, 10.320942], [1.390286, 8.20426, 13.541027], [1.417323, 8.223108, 16.670552], [1.397707, 8.159841, 19.78517], [-1.436836, 11.873084, 13.562526], [-1.449394, 11.843774, 16.670552], [-1.419742, 11.904549, 19.752533], [2.98699, 4.04089, 11.932058], [2.943137, 3.968945, 15.112174], [2.971998, 4.001954, 18.273791], [-0.091665, 7.844412, 11.934067], [-0.047449, 7.909539, 15.112174], [-0.06262, 7.853586, 18.241413], [-0.116084, 7.858982, 0.021558], [1.365983, 1.832409, 10.518272], [1.292127, 1.777212, 13.582716], [1.278497, 1.741991, 16.670552], [1.352257, 1.826589, 19.725289], [1.550061, 10.149502, 13.578744], [1.56791, 10.180794, 16.670552], [1.553484, 10.118887, 19.721228], [4.360058, 1.040958, 12.048188], [4.339036, 0.994394, 15.112174], [4.353456, 1.019071, 18.197656], [-1.457498, 10.894037, 12.022009], [-1.466101, 10.881719, 15.112174], [-1.456351, 10.871672, 18.225558], [-1.463143, 10.887356, -0.078308], [0.008283, 4.824297, 10.386315], [0.015897, 4.767547, 13.563164], [0.01287, 4.787979, 16.670552], [-0.022333, 4.720582, 19.825336], [2.874361, 7.131616, 13.56556], [2.881037, 7.112582, 16.670552], [2.845264, 7.017824, 19.80325]]}}, "run_times": ["r²SCAN relaxation of a strained layer in the DFT code (20 atoms): 44 s on 16 vCPUs (AMD EPYC).", "r²SCAN bands and permittivity of a strained layer in the DFT code (20 atoms): 293 s on 16 vCPUs (AMD EPYC).", "r²SCAN, HSE06, dielectric-dependent hybrid and spin–orbit levels of a strained layer in the DFT code (20 atoms): 68 s on 16 vCPUs (AMD EPYC).", "r²SCAN relaxation of a strained layer in the DFT code (20 atoms): 46 s on 16 vCPUs (AMD EPYC).", "r²SCAN bands and permittivity of a strained layer in the DFT code (20 atoms): 107 s on 16 vCPUs (AMD EPYC).", "r²SCAN, HSE06, dielectric-dependent hybrid and spin–orbit levels of a strained layer in the DFT code (20 atoms): 70 s on 16 vCPUs (AMD EPYC).", "r²SCAN relaxation of the superlattice (140 atoms): 127 s on 16 vCPUs (AMD EPYC)."]}